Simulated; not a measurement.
{"series": "Loss of SiMe3 from As(SiMe3)Z2 as a radical, in the gas", "what_changes": "the ligand Z, which stays", "about": "These values are gathered from the members' own records, and the series may have further members that aren't given here. A pair of members is compared in the methods that have both. The methods disagree on it if two put it in opposite orders, each by more than any stated margin, and it's otherwise too close to tell if one is within that margin. Signs are counted likewise. A percentage is null where the mean size is within the margin. Agreement between methods doesn't show that they're right.", "quantities": [{"quantity": "the reaction's enthalpy at 298 K, in kJ/mol", "methods_and_checks": ["Single points, in Gaussian bases, on PBE0-D3(BJ) structures, with shared vibrational and spin–orbit terms. CCSD(T) is in a triple-zeta basis, with MP2's correction to quadruple zeta. A member may never have been made. The check that follows covers only the members that are marked as within it. On 36 measured main-group bond enthalpies (nearly all to H, halogens or alkyls, and none of them to Ga or In), ωB97M-V is off by a mean of 10 kJ/mol (3.1%), and passes the marks that were set beforehand."], "members": [{"member": "AsH2(SiMe3) (Z = H)", "note": "It's within the check.", "ωB97M-V": 289.9, "PBE0-D3(BJ)": 282.6, "r²SCAN-D4": 272.5, "ωB97M(2)": 294.4, "CCSD(T)": 289.0}, {"member": "AsMe2(SiMe3) (Z = Me)", "note": "It's within the check.", "ωB97M-V": 277.7, "PBE0-D3(BJ)": 268.8, "r²SCAN-D4": 256.8, "ωB97M(2)": 282.6, "CCSD(T)": 278.6}, {"member": "As(SiMe3)3 (Z = SiMe3, trimethylsilyl)", "note": "It's within the check.", "ωB97M-V": 308.1, "PBE0-D3(BJ)": 299.1, "r²SCAN-D4": 284.9, "ωB97M(2)": 312.4, "CCSD(T)": 308.6}, {"member": "As(SiMe3)Cl2 (Z = Cl)", "note": "It's within the check.", "ωB97M-V": 268.7, "PBE0-D3(BJ)": 258.6, "r²SCAN-D4": 246.1, "ωB97M(2)": 272.1, "CCSD(T)": 267.9}], "agreement": {"margin": 4.0, "all methods": {"on_each_member's_sign": {"agree": 4, "disagree": 0}, "on_each_pair's_order": {"agree": 6, "disagree": 0}}, "PBE0-D3(BJ) against ωB97M-V": {"on_each_member's_sign": {"agree": 4, "disagree": 0}, "on_each_pair's_order": {"agree": 6, "disagree": 0}, "mean_difference": -8.82, "mean_absolute_difference_as_percent_of_the_mean_size": 3.1, "mean_absolute_difference_in_changes_between_members_as_percent_of_their_mean_size": 6.5}, "r²SCAN-D4 against ωB97M-V": {"on_each_member's_sign": {"agree": 4, "disagree": 0}, "on_each_pair's_order": {"agree": 6, "disagree": 0}, "mean_difference": -21.0, "mean_absolute_difference_as_percent_of_the_mean_size": 7.3, "mean_absolute_difference_in_changes_between_members_as_percent_of_their_mean_size": 14.6}, "ωB97M(2) against ωB97M-V": {"on_each_member's_sign": {"agree": 4, "disagree": 0}, "on_each_pair's_order": {"agree": 6, "disagree": 0}, "mean_difference": 4.28, "mean_absolute_difference_as_percent_of_the_mean_size": 1.5, "mean_absolute_difference_in_changes_between_members_as_percent_of_their_mean_size": 3.6}, "CCSD(T) against ωB97M-V": {"on_each_member's_sign": {"agree": 4, "disagree": 0}, "on_each_pair's_order": {"agree": 6, "disagree": 0}, "mean_difference": -0.075, "mean_absolute_difference_as_percent_of_the_mean_size": 0.3, "mean_absolute_difference_in_changes_between_members_as_percent_of_their_mean_size": 5.1}}}, {"quantity": "the length of the bond that breaks, in Å", "methods_and_checks": ["Relaxed in PBE0-D3(BJ), in the DFT code. On 33 measured gas-phase bond lengths, PBE0-D3(BJ) is off by a mean of 0.009 Å (0.5%), and passes the marks that were set beforehand."], "members": [{"member": "AsH2(SiMe3) (Z = H)", "PBE0-D3(BJ)": 2.375}, {"member": "AsMe2(SiMe3) (Z = Me)", "PBE0-D3(BJ)": 2.368}, {"member": "As(SiMe3)3 (Z = SiMe3, trimethylsilyl)", "PBE0-D3(BJ)": 2.355}, {"member": "As(SiMe3)Cl2 (Z = Cl)", "PBE0-D3(BJ)": 2.411}]}]}